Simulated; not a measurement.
{"step": "Zn(N(CH3)2)* → Zn* + N(CH3)2*", "face": "Mo(110)", "about": "Part of a network of reactions for the thermal atomic layer deposition of Mo on itself. The slab was cut from the crystal at rev-vdW-DF2's lattice (a = 3.149 Å), and is 6.7 Å thick, with its lowest 50% of atoms held. In rev-vdW-DF2's tests of this slab with Cl, CO and an adatom, a finer k-mesh than the energies' moved an energy of adsorption by up to 0.03 eV (1.5%), a wider cell (where the site was the same) by 0.02 eV (0.8%), and more held layers by 0.02 eV (0.9%), where the percentages are of those energies' mean size. ", "method": "Plane-wave PAW DFT in our DFT code. rev-vdW-DF2 made the structures and vibrations, from starts that learned potentials proposed, and r²SCAN+rVV10, optB88-vdW and RPBE are single points on those structures. optB88-vdW is close kin to rev-vdW-DF2, so their agreement shows little, and RPBE has no dispersion, so it binds large fragments too weakly. A star marks what is adsorbed. Each fragment is alone in its cell on a clean face, where a film that grows is crowded and rough. Energies are electronic, with no zero-point energy unless they say so. The slab is Mo64, with its lowest 32 atoms held, in a cell of 1.12 nm² by 25 Å, with a dipole correction. Its k-mesh is 2×2 shifted for structures and 3×3 for energies, which are extrapolated from a Gaussian smearing of 0.2 eV. Each energy had a search for lower electronic states. rev-vdW-DF2's also tested for a magnet, and the other methods have spin only where it found one. Wavenumbers are with the slab held still, so by the reduced mass the stretch of a bond to one of its atoms is too low, by up to about half where that atom is much the lighter. Reactants and products are each at their lowest found, and apart, from runs that aren't among those timed here. Atoms count as bonded within 1.22 times the sum of their covalent radii plus 0.1 Å, and hollows of different stacking aren't told apart.", "search": "The learned potential PET-MAD began 18 scans and 40 guesses with the bonds half made, and refined the lowest, which it also tried at 24 other places. Another learned potential climbed from 32 copies of the lowest tops. DFT tried 3 of the lowest paths, and a lower one may exist. Moves between sites and conformers are taken to be faster than the step. One calculator jumped between all these structures, which is the likely cause of any warning on its trajectory's energy.", "known_errors": ["Against 15 barriers of small molecules on Ru, Rh, Ir and NiAl, derived from measurements (three are those of functionals that match molecular beams, one of them RPBE), the mean absolute error was 0.41 eV (46% of the mean size) in rev-vdW-DF2, 0.50 (55%) in r²SCAN+rVV10, 0.35 (39%) in optB88-vdW and 0.16 (18%) in RPBE. On average rev-vdW-DF2 put the 7 from the gas 0.56 eV (77%) too low, the 5 splittings on the surface 0.29 eV (31%) too low and the 3 recombinations 0.28 eV (22%) too high. In rev-vdW-DF2, 29 differences between them of over 0.2 eV (0.87 on average) were 58% off, and 86% had the right sign. So rev-vdW-DF2 missed our pass mark (0.2 eV and 25%, with differences under 50% off and 85% right in sign). RPBE met it. Trends between faces are barely tested. No measured case had a halogen, a precursor or a large ligand, or was on Mo or a silicide.", "In all 26 whole reactions that were checked against tabulated enthalpies (of metal halides, carbonyls and RuO₄), all four methods put the way from the gaseous precursor to the film too far uphill, by a mean 1.6 to 1.9 eV a molecule (47% to 57% of the mean size). Their spread doesn't show this error, and how it's shared among the steps is unknown.", "A random 162 steps were searched again on PET-MAD alone, about three times as hard and from another seed. In rev-vdW-DF2 its top was over 0.1 eV lower (about 14% of a typical barrier) in 24, and that much higher in 11. Only 10 of the lower ones were converged saddles that lead to the products, and those were at most 0.5 eV lower.", "As a test of the program alone, VASP made r²SCAN+rVV10 single points on the same structures for 1099 steps of smaller fragments without spin. Its barriers differed from our DFT code's by a mean 0.004 eV (0.6% of their mean size), and by at most 0.03."], "outcome": "The top is a saddle that was converged on DFT's forces, with a negative curvature along its mode. DFT relaxations from its two sides gave the structures before and after it. Those could stop at 0.05 eV/Å, so either may be a shelf and no true minimum.", "top_above_the_reactants_eV": {"rev-vdW-DF2": 0.04, "r²SCAN+rVV10": 0.12, "optB88-vdW": 0.03, "RPBE": 0.02, "range": "0.10 eV, of values near zero (0.09 eV without RPBE)"}, "reaction_energy_eV": {"rev-vdW-DF2": -0.55, "r²SCAN+rVV10": -0.49, "optB88-vdW": -0.51, "RPBE": -0.41, "range": "0.14 eV, 29% of their mean size (0.06 eV without RPBE)", "signs": "agree"}, "rates": {"about": "By transition-state theory, at kT/h over the highest in free energy of the top and the two sides, with no tunnelling, diffusion or count of equivalent paths. Where two fragments meet, a constant is per site, and is to be multiplied by both coverages. The adsorbate's atoms vibrate harmonically on a rigid slab, with imaginary modes and those under 50 cm⁻¹ raised to that, which understates the entropy of what is loosely bound.", "°C": [200, 300, 400], "forward": {"rev-vdW-DF2_zero_point_change_to_the_top_eV": -0.02, "rev-vdW-DF2_prefactor_over_the_top_at_300_°C_per_s": "1.2e+13", "log10_rate_constant_per_s": {"rev-vdW-DF2": [12.9, 13.0, 13.0], "r²SCAN+rVV10": [12.0, 12.2, 12.4], "optB88-vdW": [13.0, 13.0, 13.1], "RPBE": [13.0, 13.1, 13.1], "range": [1.0, 0.9, 0.7], "range_without_RPBE": [1.0, 0.8, 0.7]}}, "backward": {"rev-vdW-DF2_zero_point_change_to_the_top_eV": 0.0, "rev-vdW-DF2_prefactor_over_the_top_at_300_°C_per_s": "8.7e+12", "log10_rate_constant_per_s": {"rev-vdW-DF2": [6.7, 7.8, 8.6], "r²SCAN+rVV10": [6.3, 7.5, 8.3], "optB88-vdW": [7.1, 8.1, 8.9], "RPBE": [8.2, 9.1, 9.7], "range": [1.9, 1.6, 1.4], "range_without_RPBE": [0.8, 0.6, 0.6]}}}, "in_rev-vdW-DF2": {"apart": {"Zn(N(CH3)2)*": "Zn to 4 Mo; N to 1 Mo", "Zn*": "Zn to 4 Mo", "N(CH3)2*": "N to 2 Mo"}, "along_the_path": {"before": {"eV_against_the_top_on_the_structures_mesh": -0.04, "parting_Zn1–N6_Å": 2.12, "bonded": "Zn to 4 Mo; N to 1 Mo"}, "top": {"eV_against_the_top_on_the_structures_mesh": 0.0, "parting_Zn1–N6_Å": 2.63, "bonded": "Zn to 4 Mo; N to 1 Mo"}, "after": {"eV_against_the_top_on_the_structures_mesh": 0.0, "parting_Zn1–N6_Å": 2.94, "bonded": "Zn to 4 Mo; N to 1 Mo"}}, "at_the_top": {"bonds_to_the_slab_Å": {"Zn1–Mo(s)": [2.66, 2.67, 2.81, 3.02], "N6–Mo(s)": [2.05]}, "own_bonds_Å": {"C2–N6": 1.47, "N6–C7": 1.47}, "bader_charge_e": -0.42, "bader_charges_e": {"Zn1": 0.02, "C2": 0.31, "N6": -1.06, "C7": 0.31}, "work_function_eV": {"clean": 4.84, "with_it": 4.19}, "d_band_centre_of_the_bonded_atoms_when_clean_eV": -0.21, "largest_move_of_a_slab_atom_Å": 0.28, "wavenumbers_cm-1": "18 54 58 92 110 142 156 200 249 270 316 507 907 995 1047 1092 1103 1183 1366 1387 1397 1415 1416 1432 2862 2865 2910 2914 2975 2980", "structure_Å": "Zn1 0.00 0.00 2.03; C2 1.65 -2.65 3.13; H3 0.86 -3.21 2.60; H4 2.48 -3.35 3.36; H5 1.24 -2.29 4.09; N6 2.13 -1.53 2.32; C7 3.04 -0.72 3.14; H8 3.32 0.20 2.62; H9 3.96 -1.29 3.37; H10 2.56 -0.45 4.10; Mo(s) -0.73 -1.50 -0.05; Mo(s) -1.64 1.15 0.07; Mo(s) 2.01 -1.43 0.28; Mo(s) 1.17 1.18 -0.05"}}, "doubts": ["Some of these results are doubtful; see the notes after them."], "notes_on_the_results": {"doubts": ["On a rigid slab the saddle has no imaginary mode, so its lowest one is left out of the rates."]}, "run_times": ["a search for a fragment's poses with the learned potential PET-MAD (74 atoms): 270 s on 16 vCPUs (AMD EPYC).", "a search for a step's saddles with the learned potential PET-MAD (74 atoms): 787 s on 16 vCPUs (AMD EPYC).", "rev-vdW-DF2 search for a saddle and its ends in our DFT code, with the learned potential PET-MAD choosing the steps, 2 runs (74 atoms): 468 to 795 s each on 16 vCPUs (AMD EPYC).", "rev-vdW-DF2 relaxation of a slab in our DFT code (64 atoms): 29 s on 16 vCPUs (AMD EPYC).", "rev-vdW-DF2 single point on a slab in our DFT code, with a search for lower electronic states, 3 runs (64 to 74 atoms): 20 to 459 s each on 16 vCPUs (AMD EPYC).", "r²SCAN+rVV10 single point on a slab in our DFT code, with a search for lower electronic states, 2 runs (64 to 74 atoms): 166 to 297 s each on 16 vCPUs (AMD EPYC).", "optB88-vdW single point on a slab in our DFT code, with a search for lower electronic states, 2 runs (64 to 74 atoms): 41 to 99 s each on 16 vCPUs (AMD EPYC).", "RPBE single point on a slab in our DFT code, with a search for lower electronic states, 2 runs (64 to 74 atoms): 45 to 73 s each on 16 vCPUs (AMD EPYC).", "searches for saddles and their ends with a learned potential, and not DFT (74 atoms): 17 s on one shared H100.", "rev-vdW-DF2 force constants of an adsorbate by finite differences in our DFT code, 2 runs (74 atoms): 671 to 695 s each on 16 vCPUs (AMD EPYC)."]}